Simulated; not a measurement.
{"material": "amorphous Ge₅₀Se₃₁Te₁₉", "nominal_atomic_percent": {"Ge": 50.0, "Se": 31.0, "Te": 19.0}, "how_its_cells_were_made": "A learned potential (a NEP) cooled 6 melts of about 100 atoms (starting temperature 1200 K) at 0.7 K/ps, under 0.3 GPa, and another, PET-MAD, annealed them. VASP, in r²SCAN+rVV10 without spin, then relaxed each glass's atoms and volume at 0 K. The melts were cooled under a load, which was chosen to bring six trial glasses near their measured densities. So fast a quench leaves more disorder than a real glass has, and the composition may really crystallise or unmix.", "cell": "Number 2 of 6. One cell's values scatter about the glass's.", "atoms_in_the_cell": {"Ge": 50, "Se": 31, "Te": 19}, "structure": {"method": "A learned potential's quench, last relaxed in r²SCAN+rVV10 by our DFT code.", "cubic_cell_side_angstrom": 14.001, "positions_angstrom": {"Ge": [[10.32, 7.83, 5.36], [9.25, 1.96, 2.3], [1.65, 11.67, 4.23], [4.45, 8.5, 5.29], [6.07, 0.55, 12.84], [8.79, 11.48, 13.4], [12.16, 13.92, 3.27], [0.69, 7.24, 10.98], [3.99, 5.07, 10.08], [9.5, 10.84, 7.49], [5.06, 13.12, 5.95], [1.49, 6.05, 3.42], [11.95, 0.01, 13.37], [1.21, 0.66, 11.94], [6.64, 4.18, 0.75], [0.63, 4.96, 7.31], [13.02, 12.52, 6.93], [4.07, 6.1, 7.8], [9.0, 8.6, 9.68], [7.08, 2.67, 3.67], [4.26, 13.05, 10.87], [10.52, 7.85, 11.66], [12.6, 3.28, 2.14], [6.65, 5.91, 7.37], [10.44, 5.38, 6.26], [4.4, 10.05, 1.19], [7.46, 8.3, 2.86], [11.24, 9.19, 1.0], [8.35, 12.82, 3.53], [11.52, 6.82, 1.89], [12.24, 13.95, 9.35], [2.77, 1.94, 7.68], [6.97, 7.66, 12.89], [9.41, 2.93, 11.73], [12.96, 5.25, 0.37], [5.94, 5.83, 11.47], [3.15, 6.35, 13.48], [3.12, 10.69, 10.87], [6.34, 11.55, 2.46], [7.1, 9.83, 7.85], [12.87, 4.56, 5.49], [11.66, 10.15, 4.29], [3.83, 1.53, 1.94], [3.77, 4.94, 3.14], [1.17, 12.06, 0.24], [2.82, 8.31, 7.6], [12.97, 2.24, 6.67], [9.55, 3.1, 8.78], [8.23, 0.27, 9.45], [1.21, 12.12, 8.11]], "Se": [[9.12, 6.7, 13.29], [9.84, 13.64, 1.74], [8.98, 9.97, 1.5], [10.94, 1.26, 7.61], [0.53, 3.72, 3.83], [1.01, 10.38, 9.72], [11.68, 9.69, 12.71], [2.95, 13.56, 13.35], [0.51, 7.05, 8.44], [2.87, 4.53, 6.42], [4.05, 4.35, 0.74], [7.71, 7.73, 6.24], [11.13, 2.15, 3.96], [6.44, 12.27, 13.95], [4.35, 2.74, 4.08], [13.77, 10.53, 5.59], [0.06, 0.38, 5.57], [6.67, 3.72, 12.33], [11.25, 4.91, 8.47], [12.63, 10.81, 2.07], [6.37, 1.64, 1.22], [1.98, 5.06, 11.5], [2.92, 11.54, 6.45], [5.47, 6.38, 4.17], [2.26, 13.87, 9.44], [1.05, 6.65, 0.97], [5.74, 7.77, 0.95], [8.47, 0.58, 12.0], [13.74, 12.63, 12.19], [7.52, 0.62, 4.96], [0.51, 2.9, 8.63]], "Te": [[8.07, 3.84, 6.39], [4.38, 8.64, 9.78], [13.81, 1.07, 1.17], [12.86, 7.32, 4.12], [6.28, 10.72, 5.35], [4.44, 2.55, 9.75], [10.15, 3.48, 0.32], [2.74, 9.21, 3.3], [10.06, 12.25, 9.74], [4.27, 13.09, 3.2], [6.26, 12.49, 8.92], [7.32, 9.85, 11.58], [7.93, 5.97, 9.73], [11.4, 9.05, 7.73], [9.21, 6.16, 2.96], [12.03, 1.83, 11.35], [2.3, 9.7, 13.19], [10.3, 12.4, 5.38], [12.34, 5.88, 11.67]]}}, "density": {"method": "The volume that VASP's r²SCAN+rVV10 gave after the learned potential's quench.", "known_error": "It was about 4% under the measured density in 32 chalcogenide glasses and films.", "g_per_cm3": 5.15}, "thermal_conductivity": {"method": "Calculated by the harmonic theory of Allen and Feldman, in r²SCAN+rVV10 without spin, by our plane-wave PAW DFT code. That relaxed the cell's atoms again at its volume, to 0.003 eV/Å, and found its force constants by perturbation theory, at 300 eV and Γ. They were interpolated to 4×4×4 wavevectors, with the long-ranged forces of the Born charges. A mode's diffusivity sums its couplings to the others by the heat flux, and we gave that sum's delta function a Gaussian's standard deviation of 0.37 meV, which is four spacings of the lower half of the modes. The modes have Bose–Einstein statistics, and the structure is frozen at every temperature. Anharmonicity, the long free paths of sound waves, any electrons' heat and a film's interfaces are left out.", "known_error": "It usually reads low, and it failed its check on changes. For about 35 chalcogenide glasses and films at room temperature, it gave a median of about 0.75 of the measured value, and 0.6 to 1.15 for eight in ten. Most bulk selenides read about 0.7, as did Ge₂Sb₂Te₅, the best-measured film, while one laboratory's films and two Te-rich glasses mostly read high. It followed the changes among bulk Ge–Ga–Se glasses, but among like tellurides it did worse than assuming none. Other temperatures are unchecked, and many such glasses soften or crystallise below 600 K.", "at_300_k_w_per_m_k": 0.212, "along_x_y_and_z_at_300_k_w_per_m_k": [0.207, 0.198, 0.232], "by_temperature_w_per_m_k": {"100 K": 0.19, "150 K": 0.203, "200 K": 0.208, "250 K": 0.211, "300 K": 0.212, "400 K": 0.214, "500 K": 0.214, "600 K": 0.215}}, "dielectric_response": {"method": "Perturbation theory in r²SCAN+rVV10 by our DFT code, on one shifted k-point, with the ions' part from the harmonic modes at Γ. One soft mode can dominate that part in a cell.", "known_error": "These weren't checked against measurements, and defect levels in a quenched cell's gap can inflate them. In 99 chalcogenide cells the electronic constant was a median 6% above that of a method in VASP, and the static one 9%. In this cell, the program warned that the k-points may be too few for this response.", "electronic_dielectric_constant": 17.7, "static_dielectric_constant": 41.7, "mean_born_charges_e": {"Ge": 2.48, "Se": -2.61, "Te": -2.27}}, "run_times": ["r²SCAN+rVV10 relaxation, perturbation theory with a field and Allen–Feldman sums in our DFT code (100 atoms): 880 s on 16 vCPUs (AMD EPYC)."]}